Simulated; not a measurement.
{"formula": "Ce2WC2", "space_group": "P4_2/mnm", "property": "a calculation that gave no result", "of": {"calculation": "magnetocrystalline anisotropy", "settings": {"functional": "r2SCAN", "self-consistent": false}}, "method": {"name": "magnetocrystalline anisotropy, for the crystal as relaxed in r²SCAN", "program": "dft"}, "notes": ["The remaining notes are on the crystal's structure and ground state.", "r²SCAN leaves the 4f electron of trivalent Ce at the Fermi level, which can make an insulator a metal. A partly filled 4f shell has several states in r²SCAN, and a calculation can end in one that is up to 0.1 eV per atom above the lowest."], "caution": "The crystal's structure or ground state is in some doubt; see the notes after the results.", "structure": {"cell": {"a": 5.656, "c": 10.497}, "sites": [["Ce", "8j", 0.1866, 0.1866, 0.3432], ["W", "4f", 0.1792, 0.1792, 0], ["C", "4c", 0, 0.5, 0], ["C", "4e", 0, 0, 0.1431]], "relaxed_in": "r²SCAN", "starting_structure": "a calculated one from the Materials Project"}, "ground_state": {"method": "r²SCAN", "program": "dft", "energy_above_hull_meV_per_atom": 0, "magnetic_order": "antiferromagnetic", "kind_of_order_is_decided_in_this_method": false}, "notes_on_the_results": {"notes": ["The anisotropy is not settled, since the spins' response to spin–orbit coupling could not be solved.", "The remaining notes are on the crystal's structure and ground state.", "The magnetic order is undecided, since the lowest states are too close to rank with confidence. DFT often gives a metal weak moments that the real one lacks, so this one's may not be real."]}, "run_times": {"this_calculation": ["r²SCAN single point with force-theorem magnetic anisotropy, stopped by an error (20 atoms, 128 k-points, spin-polarised): 3.1 min on 16 vCPUs (AMD EPYC)."]}}